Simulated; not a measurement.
{"formula": "Ce9B3C6Br5", "space_group": "Pmmn", "property": "a calculation that gave no result", "of": {"calculation": "relaxation and ground state"}, "method": {"name": "r²SCAN", "program": "dft"}, "structure": {"origin_choice": 2, "cell": {"a": 3.705, "b": 31.502, "c": 7.995}, "sites": [["Ce", "2a", 0.25, 0.25, 0.0505], ["Ce", "4e", 0.25, 0.1979, 0.4451], ["Ce", "4e", 0.25, 0.5103, 0.6945], ["Ce", "4e", 0.25, 0.5963, 0.4187], ["Ce", "4e", 0.25, 0.6306, 0.8443], ["B", "2b", 0.25, 0.75, 0.713], ["B", "4e", 0.25, 0.0781, 0.3476], ["C", "4e", 0.25, 0.0435, 0.4839], ["C", "4e", 0.25, 0.1264, 0.3735], ["C", "4e", 0.25, 0.7048, 0.7811], ["Br", "2b", 0.25, 0.75, 0.2772], ["Br", "4e", 0.25, 0.1516, 0.829], ["Br", "4e", 0.25, 0.5471, 0.0844]], "relaxed_in": null, "starting_structure": "a calculated one from the Materials Project"}, "notes_on_the_results": {"notes": ["It was stopped before it finished."]}, "run_times": {"relaxation_and_ground_state": ["The learned potential PET-MAD, first guess at the structure, which DFT may not use (46 atoms): 24 s on 4 vCPUs (AMD EPYC).", "r²SCAN single point, 30 runs (46 atoms, spin-polarised): from 8.1 min to 91 min (both of those: 40 k-points, light settings) on 16 vCPUs (AMD EPYC), summing to 25 h.", "r²SCAN single point, 11 runs (spin-polarised): from 29 min (92 atoms, 20 k-points, light settings) to 77 min (46 atoms, 100 k-points) on 32 vCPUs, summing to 8.9 h.", "r²SCAN single point, with its SCF unconverged, 19 runs (spin-polarised): from 9.4 min (46 atoms, 40 k-points, light settings) to 34 min (92 atoms, 24 k-points, light settings) on 16 vCPUs (AMD EPYC), summing to 6.9 h.", "r²SCAN relaxation, with its SCF unconverged, 4 runs (46 atoms, spin-polarised): from 8.9 min (24 k-points) to 22 min (100 k-points) on 16 vCPUs (AMD EPYC), summing to 54 min.", "r²SCAN relaxation, 3 runs (46 atoms, spin-polarised): from 64 min (24 k-points, 7 steps) to 2.1 h (40 k-points, 9 steps) on 32 vCPUs (AMD EPYC), summing to 4.5 h.", "r²SCAN single point (46 atoms, 40 k-points, light settings): 18 s on 16 vCPUs (AMD EPYC).", "Together these used 958 vCPU-hours."]}}